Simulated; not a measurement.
{"formula": "La3Mg3PtIn2", "space_group": "P-62m", "property": "plasma frequency and Fermi velocity", "method": {"name": "r²SCAN", "program": "The DFT code and BoltzTraP2 26.3.1", "known_error": "In our tests on 28 metals, its plasma frequencies missed the measured ones by 13% in the median and were mostly too high, most of all in the magnets Fe and FeSn, at 1.7 and 2.6 times the measured."}, "notes": ["BoltzTraP2 interpolated the bands from 462 irreducible k-points. The sums over the Fermi surface are at 300 K, without spin–orbit coupling. The plasma frequency is Drude's, unscreened. All electrons are taken to have one mean free path λ, which isn't calculated. Correlations that make electrons heavier are left out."], "structure": {"cell": {"a": 7.667, "c": 4.789}, "sites": [["La", "3f", 0.3931, 0, 0], ["Mg", "3g", 0.7734, 0, 0.5], ["Pt", "1a", 0, 0, 0], ["In", "2d", "1/3", "2/3", 0.5]], "relaxed_in": "r²SCAN", "starting_structure": "a calculated one from the Open Quantum Materials Database"}, "values": {"plasma_frequency_eV": 2.48, "rms_fermi_velocity_1e5_m_per_s": 2.52, "resistivity_times_mean_free_path_1e-16_ohm_m2": 23.8, "lowest_plasma_frequency_eV": 2.47, "highest_plasma_frequency_eV": 2.49, "resistivity_times_mean_free_path_along_best_axis_1e-16_ohm_m2": 23.2, "resistivity_times_mean_free_path_along_worst_axis_1e-16_ohm_m2": 25.0}, "ground_state": {"method": "r²SCAN", "program": "dft", "energy_above_hull_meV_per_atom": 36, "magnetic_order": "none"}, "notes_on_the_results": {"notes": ["The plasma frequency is 2.47 eV in the ab plane and 2.49 along c, with a root mean square of 2.48. On their own k-mesh, these sums have 1.00 states per eV and atom at the Fermi level.", "The resistivity times λ is 23.2 × 10⁻¹⁶ Ω m² in the ab plane and 25.0 along c, with a harmonic mean of 23.8."]}, "run_times": {"this_property": ["r²SCAN single point with band energies (9 atoms, 200 k-points, bands at 42 k-points): 20 s on 4 vCPUs (AMD EPYC).", "r²SCAN single point with band energies, 6 runs (9 atoms, 200 k-points): from 12 s (bands at 190 k-points) to 27 s (bands at 320 k-points) on 16 vCPUs (AMD EPYC), summing to 2.1 min.", "BoltzTraP2, band interpolation and Boltzmann transport, 4 runs (9 atoms, 6 bands): from 3 s (42 irreducible k-points) to 5 s (462 irreducible k-points) on 4 vCPUs, summing to 16 s.", "Together these used 36 vCPU-minutes."]}}